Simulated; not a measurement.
{"formula": "RuOCl2", "space_group": "Immm", "property": "shifts of the vibrations at Γ with pressure", "method": {"name": "harmonic modes at Γ, from force constants by displacements in r²SCAN+rVV10, in cells with 2% less and more volume, with the shape and atoms relaxed, in the same magnetic order", "program": "The DFT code, with our own scripts for the modes and their slopes", "known_error": "We haven't tested a magnet's slopes against measurement, but in 14 insulators without moments, half of 62 measured slopes, all under 10 cm⁻¹ per GPa, were met within 0.4."}, "notes": ["A Grüneisen parameter is −d ln ν/d ln V, and a slope is that times the frequency over the bulk modulus, both at zero pressure and 0 K.", "In our tests, two codes' Grüneisen parameters differed by up to 0.15 for lines above 170 cm⁻¹, and mostly by up to 0.4 for those from 90 to 150, and none under 90 was compared. For a line near 90 cm⁻¹ that pressure softens fast, they were −5.9 and −4.4.", "Polar modes are taken at their transverse frequencies.", "The magnetic order lowers the symmetry, and so splits some lines. Their means are given.", "The remaining notes are on the crystal's structure and ground state.", "Without a U, the gap in r²SCAN+rVV10 of a compound with moments on an open d shell can be several times too narrow.", "r²SCAN+rVV10 can choose the wrong magnetic order, or give one to a crystal that really has none."], "caution": "The crystal's structure or ground state is in some doubt; see the notes after the results.", "structure": {"cell": {"a": 3.533, "b": 3.662, "c": 11.233}, "sites": [["Ru", "2a", 0, 0, 0], ["O", "2d", 0.5, 0, 0.5], ["Cl", "4j", 0.5, 0, 0.1432]], "relaxed_in": "r²SCAN+rVV10", "starting_structure": "a calculated one from the Materials Project"}, "values": {"highest_mode_slope_cm-1_per_GPa": 13.2, "highest_mode_gruneisen_parameter": 0.56, "least_gruneisen_parameter_of_modes_from_50_cm-1": 0.02, "modes": [{"frequency_cm-1": 146, "symmetry": "B3g", "allowed_in": "Raman", "gruneisen_parameter": 0.8, "slope_cm-1_per_GPa": 4.1, "kinetic_energy_and_motion": "Cl 100%"}, {"frequency_cm-1": 193, "symmetry": "B2u", "allowed_in": "infrared", "gruneisen_parameter": 0.02, "slope_cm-1_per_GPa": 0.1, "kinetic_energy_and_motion": "Cl 62%, Ru 35%"}, {"frequency_cm-1": 281, "symmetry": "B2g", "allowed_in": "Raman", "gruneisen_parameter": 0.86, "slope_cm-1_per_GPa": 8.4, "kinetic_energy_and_motion": "Cl 100%"}, {"frequency_cm-1": 283, "symmetry": "B3u", "allowed_in": "infrared", "gruneisen_parameter": 0.49, "slope_cm-1_per_GPa": 4.8, "kinetic_energy_and_motion": "Cl 61%, Ru 39%"}, {"frequency_cm-1": 293, "symmetry": "B1u", "allowed_in": "infrared", "gruneisen_parameter": 0.26, "slope_cm-1_per_GPa": 2.7, "kinetic_energy_and_motion": "Cl 62%, Ru 33%"}, {"frequency_cm-1": 304, "symmetry": "Ag", "allowed_in": "Raman", "gruneisen_parameter": 0.82, "slope_cm-1_per_GPa": 8.6, "kinetic_energy_and_motion": "Cl 100%"}, {"frequency_cm-1": 436, "symmetry": "B3u", "allowed_in": "infrared", "gruneisen_parameter": 0.1, "slope_cm-1_per_GPa": 1.5, "kinetic_energy_and_motion": "O 91%"}, {"frequency_cm-1": 440, "symmetry": "B1u", "allowed_in": "infrared", "gruneisen_parameter": 0.05, "slope_cm-1_per_GPa": 0.8, "kinetic_energy_and_motion": "O 87%"}, {"frequency_cm-1": 683, "symmetry": "B2u", "allowed_in": "infrared", "gruneisen_parameter": 0.56, "slope_cm-1_per_GPa": 13.2, "kinetic_energy_and_motion": "O 88%; stretches Ru–O"}], "bulk_modulus_GPa": 29, "percent_change_of_axes_for_1_percent_of_volume": {"a": 0.03, "b": 0.04, "c": 0.93}}, "ground_state": {"method": "r²SCAN+rVV10", "program": "dft", "energy_above_hull_meV_per_atom": 0, "magnetic_order": "antiferromagnetic"}, "notes_on_the_results": {"notes": ["A separate calculation of its harmonic spectrum, by frozen waves, found no imaginary mode at its own wavevectors.", "The remaining notes are on the crystal's structure and ground state.", "The ground state leaves out spin–orbit coupling, which is strong on Ru, and can change or remove the moments, and with them the order and any gap."]}, "run_times": {"this_property": ["r²SCAN+rVV10 relaxation in a fixed cell, 7 runs (8 atoms, 288 k-points, spin-polarised): from 9 s (2 steps) to 26 s (3 steps) on 16 vCPUs (AMD EPYC), summing to 98 s.", "r²SCAN+rVV10 finite-difference Γ-point phonons with their ground state, 3 runs (8 atoms, 144 k-points, spin-polarised): 78 to 85 s each on 16 vCPUs (Intel Xeon), summing to 4.1 min.", "Together these used 92 vCPU-minutes."]}}